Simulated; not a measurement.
{"formula": "(NH4)2Mn(SO4)F3", "space_group": "P2_1/c", "property": "magnetic ground state among collinear orders", "method": {"name": "r²SCAN+U+rVV10 (U = 1.7 eV on Mn)", "program": "dft", "known_error": "On oxides and halides with a U in our tests, it told rightly whether a magnet has a net moment or is an antiferromagnet in 158 of 184, missed measured ordered moments by 0.3 μB on average, and gave an order to 10 of 11 that really have none. Its competing phases and elements may have used any of our builds. Put on one zero, their energies agreed within 0.13 meV per atom in nine of ten, but about one magnetic run in fifty ended in another state."}, "notes": ["The moments are spins alone, and a site's is that within a sphere whose radius is about 0.4 of its atom's shortest bond.", "A label such as Mn1 counts that element's sites, in the structure's order.", "In our tests on oxides, the gap in r²SCAN with a U missed measured ones by 0.5 eV on average, and was about as often too wide as too narrow."], "caution": "Some of these results are doubtful; see the notes after them.", "structure": {"cell": {"a": 7.345, "b": 11.012, "c": 8.724, "beta": 91.79}, "sites": [["N", "4e", 0.1821, 0.1849, 0.329], ["N", "4e", 0.3103, 0.6837, 0.8262], ["H", "4e", 0.052, 0.1541, 0.3479], ["H", "4e", 0.1773, 0.2229, 0.8126], ["H", "4e", 0.236, 0.6614, 0.9201], ["H", "4e", 0.2292, 0.1416, 0.2344], ["H", "4e", 0.2552, 0.6455, 0.7288], ["H", "4e", 0.2623, 0.165, 0.4242], ["H", "4e", 0.3176, 0.7763, 0.816], ["H", "4e", 0.4408, 0.6504, 0.843], ["Mn", "2a", 0, 0, 0], ["Mn", "2b", 0.5, 0, 0], ["S", "4e", 0.2503, 0.4996, 0.1954], ["O", "4e", 0.1107, 0.0606, 0.7901], ["O", "4e", 0.1659, 0.5957, 0.1017], ["O", "4e", 0.3408, 0.0922, 0.6037], ["O", "4e", 0.3893, 0.5601, 0.3018], ["F", "4e", 0.0334, 0.6576, 0.4516], ["F", "4e", 0.2425, 0.0039, 0.1021], ["F", "4e", 0.4728, 0.1569, 0.9429]], "relaxed_in": "r²SCAN+U+rVV10 (U = 1.7 eV on Mn)", "starting_structure": "a measured one from the Crystallography Open Database"}, "values": {"magnetic_order": "antiferromagnetic", "kind_of_order_is_decided_in_this_method": true, "net_moment_μB_per_formula_unit": 0.0, "site_moments_μB": {"Mn1": [3.22, -3.22], "Mn2": [3.24, -3.24]}, "list_of_orders": [{"order": "spins opposed in all of the Mn1–Mn2 pairs at 3.67 Å and none of the Mn1–Mn1 pairs at 7.03 Å", "energy_meV_per_magnetic_atom": -6.8}, {"order": "the ground state's order (spins opposed in all of the Mn1–Mn2 pairs at 3.67 Å and all of the Mn1–Mn1 pairs at 7.03 Å)", "energy_meV_per_magnetic_atom": -6.8}, {"order": "spins opposed in all of the Mn1–Mn2 pairs at 3.67 Å and half of the Mn1–Mn1 pairs at 7.03 Å", "energy_meV_per_magnetic_atom": -6.8}, {"order": "parallel spins", "energy_meV_per_magnetic_atom": 0}]}, "ground_state": {"method": "r²SCAN+U+rVV10", "program": "dft", "energy_above_hull_meV_per_atom": 1}, "notes_on_the_results": {"notes": ["By their coarse meshes of k-points, the list's energies can be several meV off.", "Spins are opposed in all of the Mn1–Mn2 pairs at 3.67 Å. The spins form alternating (110) layers, 3.1 Å apart.", "This is the lowest state found from 13 collinear starts. The list's distances and energies, per Mn, are from rougher runs with fewer k-points, on the structure relaxed from parallel spins. With the two compared states relaxed and with the full k-points, this state lies 7.5 meV per Mn below parallel spins. The list leaves out further states, from −3.4 up.", "The electrons with a U may settle in several states, and this is the lowest that a search found in this cell."]}}